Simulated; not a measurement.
{"formula": "Ni2Rh2AsP", "space_group": "P4mm", "property": "band gap", "method": {"name": "HSE06, without phonons or spin–orbit coupling", "program": "dft", "known_error": "In our tests HSE06 closed several narrow gaps, of up to 0.3 eV, and an optical one of 0.75 eV. A zero can also be false where the real crystal has a lower symmetry."}, "structure": {"cell": {"a": 3.536, "c": 5.987}, "sites": [["Ni", "2c", 0.5, 0, 0], ["Rh", "1a", 0, 0, 0.3435], ["Rh", "1b", 0.5, 0.5, 0.6097], ["As", "1a", 0, 0, 0.7377], ["P", "1b", 0.5, 0.5, 0.2348]], "relaxed_in": "r²SCAN", "starting_structure": "a calculated one from the Open Quantum Materials Database"}, "values": {"band_gap_eV": 0.0}, "ground_state": {"method": "r²SCAN", "program": "dft", "energy_above_hull_meV_per_atom": 3, "band_gap_eV": 0.0, "magnetic_order": "none"}, "run_times": {"this_property": ["HSE06 single point with band energies (6 atoms, 216 k-points, bands at 4 k-points): 20 s on 16 vCPUs (AMD EPYC)."]}}